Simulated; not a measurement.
{"formula": "Li2Ga2GeS6", "space_group": "Fdd2", "property": "infrared spectrum", "method": {"name": "r²SCAN, from the harmonic vibrations at Γ and the Born charges", "program": "dft", "known_error": "In our tests of r²SCAN on 200 measured infrared and Raman lines of 41 crystals, half of the frequencies were within 1.6% and nine in ten within 7%, soft ones worst, but no intensity was compared with a measurement."}, "notes": ["By symmetry, the optical modes are 16A2, seen in Raman spectra alone; and 15A1 + 16B1 + 16B2, seen in both Raman and infrared spectra.", "Only a few kinds of bond are examined in naming a mode's motion, so it may also stretch others.", "The lines are at their harmonic, transverse frequencies. Stability away from Γ wasn't calculated. Intensities are areas, averaged over directions and for a mole of the formula as it's written. A relative one has the largest as 100, and is null where symmetry forbids the line. Brackets give the direction of the field that is absorbed. Only the main shares of the kinetic energy are given.", "The remaining notes are on the crystal's structure and ground state.", "The gap in r²SCAN is typically 20 to 30% too narrow, by our tests."], "caution": "Some of these results are doubtful; see the notes after them.", "structure": {"cell": {"a": 12.245, "b": 22.861, "c": 6.861}, "sites": [["Li", "16b", 0.0824, 0.2035, 0], ["Ga", "16b", 0.1108, 0.1161, 0.5563], ["Ge", "8a", 0, 0, 0.2645], ["S", "16b", 0.0574, 0.427, 0.5796], ["S", "16b", 0.067, 0.3685, 0.1062], ["S", "16b", 0.1022, 0.2735, 0.692]], "relaxed_in": "r²SCAN", "starting_structure": "a calculated one from the Materials Project"}, "values": {"infrared_active_lines": 47, "strongest_line_cm-1": 218, "its_intensity_km_per_mol": 471, "total_intensity_km_per_mol": 3992, "highest_polar_longitudinal_frequency_cm-1": 426, "lines": [{"frequency_cm-1": 54, "symmetry": "A1 (∥ c)", "relative_intensity": 0, "raman_active": true, "kinetic_energy": "Ga 52%, S 45%"}, {"frequency_cm-1": 58, "symmetry": "B1 (∥ a)", "relative_intensity": 0, "raman_active": true, "kinetic_energy": "Ga 50%, S 46%"}, {"frequency_cm-1": 64, "symmetry": "A2", "relative_intensity": null, "raman_active": true, "kinetic_energy": "S 57%, Ge 26%"}, {"frequency_cm-1": 68, "symmetry": "B2 (∥ b)", "relative_intensity": 2, "raman_active": true, "kinetic_energy": "S 47%, Ge 31%"}, {"frequency_cm-1": 81, "symmetry": "B2 (∥ b)", "relative_intensity": 0, "raman_active": true, "kinetic_energy": "S 52%, Ga 37%"}, {"frequency_cm-1": 92, "symmetry": "A2", "relative_intensity": null, "raman_active": true, "kinetic_energy": "Ga 44%, S 33%, Li 22%"}, {"frequency_cm-1": 96, "symmetry": "B1 (∥ a)", "relative_intensity": 1, "raman_active": true, "kinetic_energy": "Ga 33%, S 32%, Ge 21%"}, {"frequency_cm-1": 98, "symmetry": "A1 (∥ c)", "relative_intensity": 0, "raman_active": true, "kinetic_energy": "S 41%, Ga 25%, Ge 17%"}, {"frequency_cm-1": 101, "symmetry": "B1 (∥ a)", "relative_intensity": 1, "raman_active": true, "kinetic_energy": "S 65%, Li 17%, Ga 16%"}, {"frequency_cm-1": 107, "symmetry": "A1 (∥ c)", "relative_intensity": 3, "raman_active": true, "kinetic_energy": "S 56%, Ga 28%"}, {"frequency_cm-1": 110, "symmetry": "B2 (∥ b)", "relative_intensity": 0, "raman_active": true, "kinetic_energy": "S 52%, Ga 31%"}, {"frequency_cm-1": 110, "symmetry": "A2", "relative_intensity": null, "raman_active": true, "kinetic_energy": "S 55%, Ga 34%"}, {"frequency_cm-1": 118, "symmetry": "A2", "relative_intensity": null, "raman_active": true, "kinetic_energy": "S 48%, Ga 43%"}, {"frequency_cm-1": 127, "symmetry": "B1 (∥ a)", "relative_intensity": 10, "raman_active": true, "kinetic_energy": "S 72%, Ga 22%"}, {"frequency_cm-1": 130, "symmetry": "A2", "relative_intensity": null, "raman_active": true, "kinetic_energy": "S 45%, Ga 23%, Li 22%"}, {"frequency_cm-1": 130, "symmetry": "B1 (∥ a)", "relative_intensity": 0, "raman_active": true, "kinetic_energy": "S 49%, Ga 41%"}, {"frequency_cm-1": 133, "symmetry": "A1 (∥ c)", "relative_intensity": 0, "raman_active": true, "kinetic_energy": "S 50%, Ga 47%"}, {"frequency_cm-1": 136, "symmetry": "B2 (∥ b)", "relative_intensity": 1, "raman_active": true, "kinetic_energy": "S 62%, Li 18%"}, {"frequency_cm-1": 143, "symmetry": "B1 (∥ a)", "relative_intensity": 3, "raman_active": true, "kinetic_energy": "Ge 48%, S 27%, Li 22%"}, {"frequency_cm-1": 154, "symmetry": "A1 (∥ c)", "relative_intensity": 8, "raman_active": true, "kinetic_energy": "Li 57%, S 19%, Ge 17%"}, {"frequency_cm-1": 156, "symmetry": "B2 (∥ b)", "relative_intensity": 0, "raman_active": true, "kinetic_energy": "Li 41%, S 28%, Ga 23%"}, {"frequency_cm-1": 161, "symmetry": "B2 (∥ b)", "relative_intensity": 0, "raman_active": true, "kinetic_energy": "S 72%"}, {"frequency_cm-1": 163, "symmetry": "B1 (∥ a)", "relative_intensity": 2, "raman_active": true, "kinetic_energy": "Li 37%, S 37%, Ge 23%"}, {"frequency_cm-1": 164, "symmetry": "A2", "relative_intensity": null, "raman_active": true, "kinetic_energy": "S 65%, Li 19%"}, {"frequency_cm-1": 170, "symmetry": "B2 (∥ b)", "relative_intensity": 0, "raman_active": true, "kinetic_energy": "Li 33%, S 32%, Ga 25%"}, {"frequency_cm-1": 172, "symmetry": "A1 (∥ c)", "relative_intensity": 2, "raman_active": true, "kinetic_energy": "S 59%, Li 28%"}, {"frequency_cm-1": 176, "symmetry": "A2", "relative_intensity": null, "raman_active": true, "kinetic_energy": "Li 51%, S 24%, Ga 17%"}, {"frequency_cm-1": 180, "symmetry": "A1 (∥ c)", "relative_intensity": 16, "raman_active": true, "kinetic_energy": "S 65%, Li 22%"}, {"frequency_cm-1": 182, "symmetry": "B1 (∥ a)", "relative_intensity": 40, "raman_active": true, "kinetic_energy": "Li 47%, S 46%"}, {"frequency_cm-1": 193, "symmetry": "B2 (∥ b)", "relative_intensity": 81, "raman_active": true, "kinetic_energy": "Li 47%, S 27%, Ga 19%"}, {"frequency_cm-1": 196, "symmetry": "A2", "relative_intensity": null, "raman_active": true, "kinetic_energy": "S 39%, Li 36%, Ga 23%"}, {"frequency_cm-1": 218, "symmetry": "A1 (∥ c)", "relative_intensity": 100, "raman_active": true, "kinetic_energy": "Li 69%, S 30%"}, {"frequency_cm-1": 220, "symmetry": "A2", "relative_intensity": null, "raman_active": true, "kinetic_energy": "Li 55%, S 38%"}, {"frequency_cm-1": 239, "symmetry": "B1 (∥ a)", "relative_intensity": 3, "raman_active": true, "kinetic_energy": "Li 54%, S 39%"}, {"frequency_cm-1": 242, "symmetry": "B2 (∥ b)", "relative_intensity": 8, "raman_active": true, "kinetic_energy": "Li 45%, S 25%, Ge 17%"}, {"frequency_cm-1": 280, "symmetry": "A1 (∥ c)", "relative_intensity": 22, "raman_active": true, "kinetic_energy": "Li 77%, S 22%"}, {"frequency_cm-1": 281, "symmetry": "B1 (∥ a)", "relative_intensity": 78, "raman_active": true, "kinetic_energy": "Li 57%, S 38%"}, {"frequency_cm-1": 281, "symmetry": "B2 (∥ b)", "relative_intensity": 64, "raman_active": true, "kinetic_energy": "Li 76%, S 18%"}, {"frequency_cm-1": 294, "symmetry": "B2 (∥ b)", "relative_intensity": 9, "raman_active": true, "kinetic_energy": "S 78%, Ga 19%", "motion": "stretches Ga–S"}, {"frequency_cm-1": 298, "symmetry": "A2", "relative_intensity": null, "raman_active": true, "kinetic_energy": "Li 54%, S 42%"}, {"frequency_cm-1": 304, "symmetry": "B1 (∥ a)", "relative_intensity": 0, "raman_active": true, "kinetic_energy": "S 63%, Li 19%, Ga 17%", "motion": "stretches Ga–S"}, {"frequency_cm-1": 311, "symmetry": "A1 (∥ c)", "relative_intensity": 1, "raman_active": true, "kinetic_energy": "S 86%"}, {"frequency_cm-1": 327, "symmetry": "A2", "relative_intensity": null, "raman_active": true, "kinetic_energy": "S 80%", "motion": "stretches Ga–S"}, {"frequency_cm-1": 330, "symmetry": "B2 (∥ b)", "relative_intensity": 83, "raman_active": true, "kinetic_energy": "S 79%", "motion": "stretches Ga–S"}, {"frequency_cm-1": 331, "symmetry": "A1 (∥ c)", "relative_intensity": 6, "raman_active": true, "kinetic_energy": "S 85%", "motion": "stretches Ga–S"}, {"frequency_cm-1": 335, "symmetry": "A2", "relative_intensity": null, "raman_active": true, "kinetic_energy": "S 71%", "motion": "stretches Ga–S"}, {"frequency_cm-1": 340, "symmetry": "B1 (∥ a)", "relative_intensity": 0, "raman_active": true, "kinetic_energy": "S 75%"}, {"frequency_cm-1": 352, "symmetry": "A2", "relative_intensity": null, "raman_active": true, "kinetic_energy": "S 66%, Ga 33%", "motion": "stretches Ga–S"}, {"frequency_cm-1": 353, "symmetry": "A1 (∥ c)", "relative_intensity": 4, "raman_active": true, "kinetic_energy": "S 87%", "motion": "stretches Ge–S"}, {"frequency_cm-1": 356, "symmetry": "B2 (∥ b)", "relative_intensity": 0, "raman_active": true, "kinetic_energy": "S 59%, Ga 37%", "motion": "stretches Ga–S"}, {"frequency_cm-1": 365, "symmetry": "A1 (∥ c)", "relative_intensity": 81, "raman_active": true, "kinetic_energy": "S 63%, Ga 34%", "motion": "stretches Ga–S"}, {"frequency_cm-1": 366, "symmetry": "B1 (∥ a)", "relative_intensity": 97, "raman_active": true, "kinetic_energy": "S 71%, Ga 26%", "motion": "stretches Ga–S"}, {"frequency_cm-1": 367, "symmetry": "A2", "relative_intensity": null, "raman_active": true, "kinetic_energy": "S 81%, Ga 16%", "motion": "stretches Ga–S and Ge–S"}, {"frequency_cm-1": 370, "symmetry": "B2 (∥ b)", "relative_intensity": 32, "raman_active": true, "kinetic_energy": "S 72%, Ge 25%", "motion": "stretches Ge–S"}, {"frequency_cm-1": 374, "symmetry": "B1 (∥ a)", "relative_intensity": 50, "raman_active": true, "kinetic_energy": "S 59%, Ga 24%, Ge 15%", "motion": "stretches Ga–S and Ge–S"}, {"frequency_cm-1": 376, "symmetry": "A1 (∥ c)", "relative_intensity": 7, "raman_active": true, "kinetic_energy": "S 68%, Ga 27%", "motion": "stretches Ga–S"}, {"frequency_cm-1": 382, "symmetry": "B1 (∥ a)", "relative_intensity": 0, "raman_active": true, "kinetic_energy": "S 70%, Ga 16%", "motion": "stretches Ga–S and Ge–S"}, {"frequency_cm-1": 386, "symmetry": "A1 (∥ c)", "relative_intensity": 10, "raman_active": true, "kinetic_energy": "S 78%, Ge 18%", "motion": "stretches Ge–S"}, {"frequency_cm-1": 393, "symmetry": "A2", "relative_intensity": null, "raman_active": true, "kinetic_energy": "S 77%, Ge 20%", "motion": "stretches Ge–S"}, {"frequency_cm-1": 403, "symmetry": "B2 (∥ b)", "relative_intensity": 8, "raman_active": true, "kinetic_energy": "S 79%, Ge 15%", "motion": "stretches Ge–S and Ga–S"}, {"frequency_cm-1": 408, "symmetry": "A2", "relative_intensity": null, "raman_active": true, "kinetic_energy": "S 78%", "motion": "stretches Ga–S"}, {"frequency_cm-1": 411, "symmetry": "B2 (∥ b)", "relative_intensity": 6, "raman_active": true, "kinetic_energy": "S 73%, Ge 17%", "motion": "stretches Ga–S and Ge–S"}, {"frequency_cm-1": 417, "symmetry": "B1 (∥ a)", "relative_intensity": 3, "raman_active": true, "kinetic_energy": "S 64%, Ge 31%", "motion": "stretches Ge–S"}]}, "ground_state": {"method": "r²SCAN", "program": "dft", "energy_above_hull_meV_per_atom": 33, "magnetic_order": "none"}, "notes_on_the_results": {"notes": ["The second strongest line, at 366 cm⁻¹, is 97% as strong as the strongest, so a small error could make them change places.", "The Born charges, as means over directions and each element's atoms, are 1.27 for Li, 2.45 for Ga, 2.74 for Ge and −1.70 for S. A line's dipole needn't follow from the mean Born charges, since their principal values run from 1.81 to 3.15 for Ga, from 2.19 to 3.21 for Ge and from −2.47 to −1.08 for S."]}, "run_times": {"this_property": ["r²SCAN DFPT Γ-point phonons, permittivity and Born charges with their ground state (22 atoms, 20 k-points, further k-points of its own for the field's response): 4.1 min on 4 vCPUs (Intel Xeon 6975P-C)."]}}